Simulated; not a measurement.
{"formula": "BaCu4As2", "space_group": "R-3m", "property": "relaxed structure and formation energy", "method": {"name": "r²SCAN", "program": "dft", "known_error": "On compounds other than oxides and halides in our tests, it missed measured formation enthalpies by 0.06 eV per atom and volumes by 1.6% on average. Its competing phases and elements may have used one too. Put on one zero, their energies agreed within 0.13 meV per atom in nine of ten, but about one magnetic run in fifty ended in another state."}, "notes": ["A learned potential took the relaxation's first steps, and DFT finished it. No distortion of lower symmetry was looked for, except any that an order of spins or orbitals brings, so the crystal may be unstable against one.", "The hull is built from a list of measured and predicted phases of these elements, in the same method. Most of those were relaxed by a learned potential and then loosely by DFT, which in a few left the potential's cell as it was.", "In our tests the cohesive energies of 22 transition metals missed by 0.4 eV per atom on average, and a compound carries its elements' errors in proportion.", "The states at the Fermi level are averaged over about 0.1 eV.", "A label such as Cu1 counts that element's sites, in the structure's order.", "The formation energy is relative to bcc Ba, fcc Cu and black As (not its usual form).", "A real form can lie above another if it is made at high pressure or temperature. DFT can also misrank two forms, as r²SCAN puts rutile above anatase, and hcp Co above bcc."], "caution": "Some of these results are doubtful; see the notes after them.", "values": {"formation_energy_eV_per_atom": -0.398, "energy_above_hull_meV_per_atom": 47, "cohesive_energy_eV_per_atom": 3.73, "band_gap_eV": 0.0, "states_at_fermi_level_per_eV_per_atom": 0.22, "unenhanced_sommerfeld_coefficient_mJ_per_K2_per_mol_of_atoms": 0.53, "density_g_per_cm3": 7.18, "volume_Å3_per_atom": 17.88, "magnetic_order": "none", "dimensions_of_bonding": 3, "is_polar": false, "nearest_neighbours_Å": {"Cu–As": 2.43, "Ba–As": 3.29}, "neighbours": {"Ba": "6 As at 3.29 Å [BaAs₆ octahedron, angles 79 to 101°]", "Cu1": "4 As (1 at 2.43 and 3 at 2.76 Å) and 6 Cu (3 at 2.56 and 3 at 2.66 Å) [CuAs₄ tetrahedron, uneven bonds, angles 99 to 119°]", "Cu2": "3 As at 2.47 Å and 4 Cu (3 at 2.56 and 1 at 2.76 Å)", "As": "7 Cu (1 at 2.43, 3 at 2.47 and 3 at 2.76 Å) and 3 Ba at 3.29 Å"}, "shortest_distances_of_other_pairs_Å": {"Ba–Cu": 3.57}, "lowest_mixture_of_other_formulas": [{"formula": "Ba2Cu3As4", "space_group": "Ibam", "share_of_atoms": 0.643, "formation_energy_eV_per_atom": -0.692, "structure_is_by_analogy": true}, {"formula": "Cu", "share_of_atoms": 0.357}], "energy_above_that_mixture_meV_per_atom": 47}, "measured": ["Measured at an unlisted temperature: a = 4.234 Å and c = 24.475 Å (Dünner and Mewis, Zeitschrift für anorganische und allgemeine Chemie 625, 625, 1999; COD 1521018). The relaxed volume is 1.2% smaller. In the measured cell, the relaxed fractional coordinates put every atom within 0.05 Å of its measured place.", "Measured: volume 18.09 Å³/atom (diffraction)."], "structure": {"cell": {"a": 4.189, "c": 24.705}, "sites": [["Ba", "3a", 0, 0, 0], ["Cu", "6c", 0, 0, 0.1445], ["Cu", "6c", 0, 0, 0.4442], ["As", "6c", 0, 0, 0.2428]], "relaxed_in": "r²SCAN", "before_relaxation": {"source": "a measured one from the Crystallography Open Database", "space_group": "R-3m", "cell": {"a": 4.234, "c": 24.475}, "sites": [["Ba", "3a", 0, 0, 0], ["Cu", "6c", 0, 0, 0.1438], ["Cu", "6c", 0, 0, 0.4423], ["As", "6c", 0, 0, 0.2436]]}}, "notes_on_the_results": {"notes": ["In a separate calculation of its elastic constants at 0 K, a strain lowered the structure's energy, so it came out mechanically unstable. These values are for it undistorted.", "Another structure of this formula, one from Alexandria in space group Cmmm, lies 29 meV per atom below the crystal. That structure has a formation energy of −0.427 eV per atom and 18.5 Å³ per atom, and is listed with 7 atoms in its primitive cell. On its own mesh of k-points, that structure's gap is zero in r²SCAN.", "The relaxed crystal is itself among the listed phases, one from the Materials Project, and the Materials Project or the COD lists a sample in its space group.", "No lower state came from starting with parallel spins.", "Its electrons could fill whole bands, but these overlap the next by at least 0.94 eV."]}, "run_times": {"relaxation_and_ground_state": ["r²SCAN single point, 5 runs (7 atoms): from 5 s (338 k-points, light settings) to 11 s (338 k-points, spin-polarised, light settings) on 4 vCPUs, summing to 47 s.", "r²SCAN relaxation (7 atoms, 392 k-points, 5 steps): 13 s on 4 vCPUs (Intel Xeon 6975P-C).", "r²SCAN single point with band energies (7 atoms, 432 k-points, bands at 213 k-points): 24 s on 4 vCPUs (Intel Xeon 6975P-C).", "Together these used 5.6 vCPU-minutes."]}}